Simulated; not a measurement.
{"formula": "K2HgSiS4", "space_group": "C2", "property": "effective masses", "method": {"name": "r²SCAN+rVV10 without spin–orbit coupling or phonons, as the bare bands' conductivity masses, averaged over each edge's carriers at 300 K", "program": "The DFT code and BoltzTraP2 26.3.1", "known_error": "In our tests against HSE06 with spin–orbit coupling, r²SCAN's mean masses were 8% off for the electrons of 12 semiconductors and 13% off for the holes of nine, which were mostly too light."}, "notes": ["A carrier's mass is the harmonic mean over directions.", "The distance to the next band is the least at one k-point, among the states within 0.1 eV of the edge.", "Coordinates of k are in the reciprocal axes of the conventional cell.", "The remaining notes are on the crystal's structure and ground state.", "The gap in r²SCAN+rVV10 is typically 20 to 30% too narrow, by our tests."], "values": {"electron_mass_mₑ": 0.87, "electron_masses_by_direction_mₑ": {"at 9° from the normal to the ab plane": 0.49, "at 9° from a": 1.3, "along b": 1.6}, "electron_density_of_states_mass_mₑ": 0.9, "effective_density_of_conduction_states_at_300_K_per_cm3": 2.1e+19, "conduction_bottom_at": "Γ", "distance_to_the_next_conduction_band_eV": 1.45, "hole_mass_mₑ": 1.6, "hole_masses_by_direction_mₑ": {"at 5° from a": 1.1, "along b": 1.4, "at 5° from the normal to the ab plane": 3.1}, "hole_density_of_states_mass_mₑ": 1.7, "effective_density_of_valence_states_at_300_K_per_cm3": 5.3e+19, "valence_top_at": "zone-boundary point k = (0, 1, 0)", "distance_to_the_next_valence_band_eV": 0.25}, "structure": {"cell": {"a": 9.877, "b": 7.876, "c": 6.868, "beta": 131.14}, "sites": [["K", "2a", 0, 0, 0], ["K", "2b", 0, 0.8653, 0.5], ["Hg", "2a", 0, 0.5188, 0], ["Si", "2b", 0, 0.3525, 0.5], ["S", "4c", 0.1523, 0.5168, 0.4484], ["S", "4c", 0.1862, 0.2224, 0.8513]], "relaxed_in": "r²SCAN+rVV10", "starting_structure": "a calculated one from the Alexandria database"}, "ground_state": {"method": "r²SCAN+rVV10", "program": "dft", "energy_above_hull_meV_per_atom": 21, "magnetic_order": "none"}, "run_times": {"this_property": ["r²SCAN+rVV10 single point with band energies, 5 runs (8 atoms, 45 k-points): from 8 s (bands at 88 k-points) to 40 s (bands at 302 k-points) on 16 vCPUs (Intel Xeon), summing to 1.8 min.", "BoltzTraP2, band interpolation and Boltzmann transport (8 atoms, 4 bands, 609 irreducible k-points): 9 s on 4 vCPUs (AMD EPYC).", "Together these used 29 vCPU-minutes."]}}